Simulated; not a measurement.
{"formula": "C6H10Cu2N20", "space_group": "P2_1/c", "property": "band gap", "method": {"name": "HSE06, without phonons or spin–orbit coupling", "program": "dft", "known_error": "In our tests on 44 magnetic insulators of 3d metals, HSE06 missed the measured gap, mostly an edge of absorption, by 0.7 eV on average, and was usually too wide."}, "notes": ["Excitations within a partly filled d shell can absorb light far below this gap.", "Coordinates of k are in the reciprocal axes of the conventional cell.", "The remaining notes are on the crystal's structure and ground state.", "r²SCAN makes azides too stable beside N₂. So an azide can seem stable though the real one would release energy by giving off N₂.", "r²SCAN+rVV10 can choose the wrong magnetic order, or give one to a crystal that really has none."], "caution": "The crystal's structure or ground state is in some doubt; see the notes after the results.", "values": {"band_gap_eV": 2.65, "gap_type": "direct", "valence_top_at": "zone-boundary point k = (0.5, 0, 0)", "conduction_bottom_at": "zone-boundary point k = (0.5, 0, 0)", "least_direct_gap_eV": 2.65, "sizes_of_the_largest_moments_within_atomic_spheres_μB": {"Cu": 0.69}}, "structure": {"cell": {"a": 11.931, "b": 6.164, "c": 10.721, "beta": 96.7}, "sites": [["Cu", "4e", 0.0522, 0.0441, 0.3756], ["C", "4e", 0.2238, 0.0904, 0.2029], ["C", "4e", 0.3969, 0.1421, 0.0964], ["C", "4e", 0.4758, 0.5338, 0.5599], ["N", "4e", 0.0163, 0.6679, 0.2886], ["N", "4e", 0.0657, 0.5415, 0.3594], ["N", "4e", 0.0953, 0.5648, 0.0512], ["N", "4e", 0.1134, 0.079, 0.9293], ["N", "4e", 0.1857, 0.5755, 0.1147], ["N", "4e", 0.2025, 0.0242, 0.3147], ["N", "4e", 0.2702, 0.5861, 0.1771], ["N", "4e", 0.3024, 0.5305, 0.8795], ["N", "4e", 0.3343, 0.0773, 0.1995], ["N", "4e", 0.3825, 0.0018, 0.3106], ["H", "4e", 0.1631, 0.1421, 0.1263], ["H", "4e", 0.3324, 0.1794, 0.0187], ["H", "4e", 0.4299, 0.6872, 0.5455], ["H", "4e", 0.4426, 0.2912, 0.124], ["H", "4e", 0.4559, 0.0574, 0.864]], "relaxed_in": "r²SCAN+rVV10", "starting_structure": "a measured one from the Crystallography Open Database"}, "ground_state": {"method": "r²SCAN+rVV10", "program": "dft", "energy_above_hull_meV_per_atom": 403, "band_gap_eV": 0.88, "magnetic_order": "antiferromagnetic", "kind_of_order_is_decided_in_this_method": false}, "notes_on_the_results": {"notes": ["The valence bands are as high at Γ, to within 0.01 eV.", "The remaining notes are on the crystal's structure and ground state.", "The magnetic order is undecided, since the lowest states are too close to rank with confidence.", "The gap depends on the order: in r²SCAN+rVV10 and on the same k-points, another state, with a net moment of 1.0 μB per formula unit, has a gap that is 0.11 eV narrower."]}, "run_times": {"this_property": ["HSE06 single point with band energies (76 atoms, 12 k-points, bands at 7 k-points, spin-polarised): 2.8 min on 32 vCPUs (AMD EPYC)."]}}